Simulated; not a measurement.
{"formula": "Co2Pd", "space_group": "P-3m1", "property": "orbital make-up of the electronic states", "method": {"name": "r²SCAN, with Löwdin's projections of the states", "program": "our DFT code", "known_error": "In our tests on 61 crystals, our DFT code and VASP agreed within 0.05 eV on a centre and 1 point on a share nine times in ten, but another choice of orbitals often changes a share by 10 to 60% of itself, and typically moves a centre by 0.1 eV, or by 0.3 for an early metal's d and 0.7 for a metal's p."}, "notes": ["Our DFT code projects the states on free atoms' orbitals, made orthogonal by Löwdin's method, and our own script averages over energy, so counts and shares are approximate.", "A shell's centre is the mean energy of the middle 80% of its filled states, over all its element's atoms, and its marks are the means around their 10% and 90% points. Its count includes its share of the bonds, so a formally empty shell has one too.", "Energies are from the Fermi level, and states are counted down to −12 eV. A shell may have gaps between its marks, so its centre is a mean and needn't be a level. Weight in a distant band can pull a mark far out, and the centre too.", "Densities of states are of both spins, and are converged to about 5%, except beside narrow peaks and in dips. Those at the Fermi level are averaged over about 0.1 eV, so beside a steep edge they take in its tail.", "The rest of the states lies in shells that aren't named, such as most elements' outer s, or in no orbital, as between the atoms. Most metals' empty p shells aren't projected on, so their neighbours' counts and shares take in part of that weight.", "The remaining notes are on the crystal's structure and ground state.", "r²SCAN puts the magnetic metals Cr, Fe and Co too low in energy beside many of their compounds, so one that has been made can seem unstable, most of all where that element is among its competing phases.", "r²SCAN can give a metal moments that are too large, or that the real one lacks, and can choose the wrong order."], "caution": "The crystal's structure or ground state is in some doubt; see the notes after the results.", "structure": {"cell": {"a": 2.613, "c": 6.252}, "sites": [["Co", "2d", "1/3", "2/3", 0.3495], ["Pd", "1a", 0, 0, 0]], "relaxed_in": "r²SCAN", "starting_structure": "a calculated one from the Materials Project"}, "values": {"filled_shells": {"Co 3d": {"electrons_per_atom": 7.7, "centre_eV": -2.71, "lower_mark_eV": -4.8, "upper_mark_eV": -0.7}, "Pd 4d": {"electrons_per_atom": 9.3, "centre_eV": -3.47, "lower_mark_eV": -5.7, "upper_mark_eV": -1.1}}, "states_at_the_fermi_level_per_eV_per_atom": 0.79, "mean_states_per_eV_per_atom_in_ranges_from_the_fermi_level": {"−1.5 to 0 eV": 1.15, "−0.3 to 0 eV": 0.79, "0 to 0.3 eV": 0.74, "0 to 1.5 eV": 1.02}, "shares_at_the_fermi_level_percent": {"Co 3d": 66, "Pd 4d": 22, "the rest": 13}, "states_at_the_fermi_level_per_eV_per_atom_of_its_element": {"Co 3d": 0.78, "Pd 4d": 0.52}}, "ground_state": {"method": "r²SCAN", "program": "our DFT code", "energy_above_hull_meV_per_atom": 107, "magnetic_order": "ferromagnetic"}, "notes_on_the_results": {"notes": ["Within 1.5 eV of the Fermi level the density of states, per eV and atom and averaged over about 0.1 eV, is highest (1.67) at +1.05 eV. It stays above half of that from +0.43 to +1.28 eV. Within 1.5 eV of the Fermi level it is lowest (0.37) at the upper end of that range.", "The remaining notes are on the crystal's structure and ground state.", "Another structure of this formula, one from Alexandria in space group I4/mmm, lies 42 meV per atom below the crystal."]}, "run_times": {"this_property": ["Our DFT code, r²SCAN single point with density of states (3 atoms, 1,536 k-points, 9,251-point k-mesh for the density of states, spin-polarised): 15 s on 16 vCPUs (AMD EPYC)."]}}